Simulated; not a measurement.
{"formula": "Au3GaAl", "space_group": "Pmmn", "property": "Bader charges", "method": {"name": "r²SCAN, with Bader's analysis of the density", "program": "our DFT code", "known_error": "In our tests on over 100 crystals, our DFT code's and VASP's mean charges of an element differed by 0.01 e in the median, and by about 0.3 e at most, in perchlorates, where our DFT code's match a calculation with all the electrons."}, "notes": ["Sites are numbered by element in the order of the structure's list, and are given only where an element's atoms differ by 0.05 e or more.", "A Bader charge is not an oxidation state: in a salt it's usually smaller, and in an alloy it also counts how the atoms share the space.", "Our own script averages the atoms' charges, and gives any maximum of the density on a bond between two like atoms of a non-metal or metalloid to those atoms.", "Electrons between the atoms, as in an electride, count as an atom's unless the density has a maximum there.", "The values leave out spin–orbit coupling."], "values": {"mean_charges_e": {"Au": -0.88, "Ga": 0.63, "Al": 2.02}, "charges_of_unlike_sites_e": {"Au1": -0.62, "Au2": -1.02}, "mean_basin_volumes_Å3": {"Au": 22.9, "Ga": 13.8, "Al": 6.6}}, "structure": {"origin_choice": 2, "cell": {"a": 4.126, "b": 5.478, "c": 7.897}, "sites": [["Au", "2a", 0.25, 0.25, 0.0838], ["Au", "4e", 0.25, 0.0004, 0.7013], ["Ga", "2b", 0.25, 0.75, 0.1278], ["Al", "2a", 0.25, 0.25, 0.4269]], "relaxed_in": "r²SCAN", "starting_structure": "a calculated one from the Alexandria database"}, "ground_state": {"method": "r²SCAN", "program": "our DFT code", "energy_above_hull_meV_per_atom": 56, "magnetic_order": "none"}, "run_times": {"this_property": ["Our DFT code, r²SCAN single point with Bader charges (10 atoms, 500 k-points): 38 s on 4 vCPUs (AMD EPYC)."]}}